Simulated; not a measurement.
{"formula": "Sr3SnBi3", "space_group": "Pnma", "property": "orbital make-up of the electronic states", "method": {"name": "r²SCAN+rVV10, with Löwdin's projections of the states", "program": "our DFT code", "known_error": "In our tests on 61 crystals, our DFT code and VASP agreed within 0.05 eV on a centre and 1 point on a share nine times in ten, but another choice of orbitals often changes a share by 10 to 60% of itself, and typically moves a centre by 0.1 eV, or by 0.3 for an early metal's d and 0.7 for a metal's p."}, "notes": ["Our DFT code projects the states on free atoms' orbitals, made orthogonal by Löwdin's method, and our own script averages over energy, so counts and shares are approximate.", "A shell's centre is the mean energy of the middle 80% of its filled states, over all its element's atoms, and its marks are the means around their 10% and 90% points. Its count includes its share of the bonds, so a formally empty shell has one too.", "Energies are from the Fermi level, and states are counted down to −17 eV. A shell may have gaps between its marks, so its centre is a mean and needn't be a level. Weight in a distant band can pull a mark far out, and the centre too.", "Densities of states are of both spins, and are converged to about 5%, except beside narrow peaks and in dips. Those at the Fermi level are averaged over about 0.1 eV, so beside a steep edge they take in its tail.", "The rest of the states lies in shells that aren't named, such as most elements' outer s, or in no orbital, as between the atoms. Most metals' empty p shells aren't projected on, so their neighbours' counts and shares take in part of that weight.", "The empty d shell of Sr is projected on for the shares, and not for the counts.", "The d shell of Sr is wide enough to take in part of the neighbours' states, so its weight at the Fermi level can be too high.", "These states are calculated without spin–orbit coupling, which would split Bi 6p and Sn 5p."], "structure": {"cell": {"a": 13.41, "b": 5.212, "c": 14.752}, "sites": [["Sr", "4c", 0.0546, 0.25, 0.1113], ["Sr", "4c", 0.282, 0.25, 0.274], ["Sr", "4c", 0.3527, 0.25, 0.9881], ["Sn", "4c", 0.0584, 0.25, 0.6897], ["Bi", "4c", 0.0392, 0.25, 0.3492], ["Bi", "4c", 0.1134, 0.25, 0.8875], ["Bi", "4c", 0.2619, 0.25, 0.6074]], "relaxed_in": "r²SCAN+rVV10", "starting_structure": "a calculated one from the Alexandria database"}, "values": {"filled_shells": {"Sn 5s": {"electrons_per_atom": 1.6, "centre_eV": -7.59, "lower_mark_eV": -11.5, "upper_mark_eV": -3.0}, "Sn 5p": {"electrons_per_atom": 2.6, "centre_eV": null, "lower_mark_eV": null, "upper_mark_eV": -1.5}, "Bi 6s": {"electrons_per_atom": 1.8, "centre_eV": -10.95, "lower_mark_eV": -11.7, "upper_mark_eV": -8.2}, "Bi 6p": {"electrons_per_atom": 4.3, "centre_eV": -2.2, "lower_mark_eV": -4.2, "upper_mark_eV": -1.0}}, "states_at_the_fermi_level_per_eV_per_atom": 0.11, "mean_states_per_eV_per_atom_in_ranges_from_the_fermi_level": {"−1.5 to 0 eV": 0.37, "−0.3 to 0 eV": 0.093, "0 to 0.3 eV": 0.17, "0 to 1.5 eV": 0.47}, "shares_at_the_fermi_level_percent": {"Bi 6p": 38, "Sr 4d": 22, "Sn 5s": 19, "Sn 5p": 11, "Bi 6s": 3, "the rest": 6}, "states_at_the_fermi_level_per_eV_per_atom_of_its_element": {"Sr 4d": 0.056, "Sn 5s": 0.15, "Sn 5p": 0.081, "Bi 6s": 0.008, "Bi 6p": 0.097}}, "ground_state": {"method": "r²SCAN+rVV10", "program": "our DFT code", "energy_above_hull_meV_per_atom": 31, "magnetic_order": "none"}, "notes_on_the_results": {"notes": ["Part of Sn 5p lies far down, among the s bands, which pull its lower mark down to −9.5 eV, and can pull its centre too, which comes out at −3.60 eV, so neither is given as a value.", "Within 1.5 eV of the Fermi level the density of states, per eV and atom and averaged over about 0.1 eV, is highest (0.93) at −1.10 eV. It stays above half of that from −1.33 to −0.88 eV. Within 1.5 eV of the Fermi level it is lowest (0.084) at −0.25 eV."]}, "run_times": {"this_property": ["Our DFT code, r²SCAN+rVV10 single point with density of states, 2 runs (28 atoms, 63 k-points, 325-point k-mesh for the density of states): 4.9 to 6.1 min each on 16 vCPUs (Intel Xeon).", "Of these, the runs added for the analysis of the shells (methods run: r²SCAN+rVV10) used 98 vCPU-minutes.", "Of these, the runs added for the analysis of the Fermi level (methods run: r²SCAN+rVV10) used 79 vCPU-minutes.", "A calculation may also rest on runs that weren't added for it."]}}